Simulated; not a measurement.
{"formula": "LaPd2Sn3", "space_group": "Pbcm", "property": "relaxed structure and formation energy", "method": {"name": "r²SCAN", "program": "dft", "known_error": "On alloys and other crystals with few anions or none in our tests, it missed measured formation enthalpies by 0.05 eV per atom and volumes by 1.5% on average. Its competing phases and elements may have used any of our builds. Put on one zero, their energies agreed within 0.13 meV per atom in nine of ten, but about one magnetic run in fifty ended in another state."}, "notes": ["A learned potential took the relaxation's first steps, and DFT finished it. No distortion of lower symmetry was looked for, except any that an order of spins or orbitals brings, so the crystal may be unstable against one.", "The values with spin–orbit coupling rest on a further run, with no atom moved. All the others leave it out.", "The hull is built from a list of measured and predicted phases of these elements, in the same method. Most of those were relaxed by a learned potential and then loosely by DFT, which in a few left the potential's cell as it was.", "In our tests the cohesive energies of 22 transition metals missed by 0.4 eV per atom on average, and a compound carries its elements' errors in proportion.", "The states at the Fermi level are averaged over about 0.1 eV.", "A label such as Pd1 counts that element's sites, in the structure's order.", "The formation energy is relative to double hcp La, fcc Pd (ferromagnetic in r²SCAN, unlike the real metal; the moments lower that metal by about 10 meV per Pd atom) and grey Sn.", "Our list of phases has no other structure of this formula, so none was compared.", "r²SCAN puts grey tin, the reference for Sn, about 0.1 eV per atom too far below white tin, the metal (against the real difference in Mehl et al., arXiv:2010.07168). So a metal's formation energy can be about 0.1 eV too high for each Sn atom, as our fit to measured intermetallics also finds, with a wide scatter. That changes its energy above the hull only where elemental Sn is a competing phase."], "values": {"formation_energy_eV_per_atom": -0.738, "energy_above_hull_meV_per_atom": 7, "cohesive_energy_eV_per_atom": 4.39, "band_gap_eV": 0.0, "states_at_fermi_level_per_eV_per_atom": 0.37, "unenhanced_sommerfeld_coefficient_mJ_per_K2_per_mol_of_atoms": 0.88, "density_g_per_cm3": 8.54, "volume_Å3_per_atom": 22.94, "magnetic_order": "none", "formation_energy_with_spin_orbit_eV_per_atom": -0.736, "band_gap_with_spin_orbit_eV": 0.0, "states_at_fermi_level_with_spin_orbit_per_eV_per_atom": 0.38, "dimensions_of_bonding": 3, "is_polar": false, "nearest_neighbours_Å": {"Pd–Sn": 2.65, "La–Pd": 3.36}, "neighbours": {"La": "6 Pd at 3.36 to 3.62 Å and 9 Sn at 3.40 to 3.63 Å", "Pd1": "6 Sn (2 at 2.70, 2 at 2.77 and 2 at 2.78 Å), 2 Pd at 3.13 Å and 2 La at 3.62 Å", "Pd2": "5 Sn (1 at 2.65, 2 at 2.71 and 2 at 2.75 Å) and 4 La (2 at 3.36, 1 at 3.38 and 1 at 3.39 Å)", "Sn1": "4 Pd (2 at 2.71 and 2 at 2.75 Å), 4 Sn (2 at 3.13 and 2 at 3.16 Å) and 4 La (2 at 3.51 and 2 at 3.63 Å) [distorted cuboctahedron]", "Sn2": "3 Pd (1 at 2.65 and 2 at 2.70 Å), 1 Sn at 3.05 Å and 4 La (2 at 3.45 and 2 at 3.48 Å)", "Sn3": "4 Pd (2 at 2.77 and 2 at 2.78 Å), 1 Sn at 3.05 Å and 1 La at 3.40 Å"}, "lowest_mixture_of_other_formulas": [{"formula": "La2Pd3Sn5", "space_group": "Ibam", "share_of_atoms": 0.833, "formation_energy_eV_per_atom": -0.794, "structure_is_from": "Alexandria"}, {"formula": "PdSn", "space_group": "Pnma", "share_of_atoms": 0.167, "formation_energy_eV_per_atom": -0.503, "structure_is_from": "the Materials Project"}], "energy_above_that_mixture_meV_per_atom": 7}, "structure": {"cell": {"a": 13.91, "b": 6.324, "c": 6.258}, "sites": [["La", "4d", 0.2005, 0.012, 0.25], ["Pd", "4c", 0.4092, 0.25, 0], ["Pd", "4d", 0.1141, 0.5107, 0.25], ["Sn", "4c", 0.0026, 0.25, 0], ["Sn", "4d", 0.3048, 0.5122, 0.25], ["Sn", "4d", 0.4388, 0.8937, 0.25]], "relaxed_in": "r²SCAN", "before_relaxation": {"source": "a guess, made by putting other elements into another crystal's structure, and relaxing or resizing it with learned potentials", "space_group": "Pbcm", "cell": {"a": 13.866, "b": 6.337, "c": 6.251}, "sites": [["La", "4d", 0.2018, 0.0115, 0.25], ["Pd", "4c", 0.406, 0.25, 0], ["Pd", "4d", 0.1132, 0.5066, 0.25], ["Sn", "4c", 0.0017, 0.25, 0], ["Sn", "4d", 0.3038, 0.5199, 0.25], ["Sn", "4d", 0.4417, 0.8986, 0.25]]}}, "notes_on_the_results": {"notes": ["The relaxed crystal is itself among the listed phases, one built by analogy with a form of CePd₂Sn₃.", "No lower state came from starting with parallel spins."]}, "run_times": {"relaxation_and_ground_state": ["The learned potential PET-MAD, first guess at the structure, which DFT may not use (24 atoms): 23 s on 4 vCPUs (Intel Xeon).", "r²SCAN single point, 2 runs (24 atoms): 33 s (18 k-points, spin-polarised) and 38 s (64 k-points, light settings) on 4 vCPUs (Intel Xeon).", "r²SCAN single point, 3 runs (24 atoms): from 24 s (64 k-points, spin-polarised, light settings) to 29 s (168 k-points) on 16 vCPUs (Intel Xeon), summing to 81 s.", "r²SCAN relaxation (24 atoms, 72 k-points, 6 steps): 62 s on 16 vCPUs (Intel Xeon).", "r²SCAN single point with band energies (24 atoms, 100 k-points, bands at 102 k-points): 2.4 min on 16 vCPUs (Intel Xeon).", "r²SCAN single point with density of states (24 atoms, 75 k-points, 600-point k-mesh for the density of states): 41 s on 16 vCPUs (Intel Xeon).", "r²SCAN+SOC single point with density of states (24 atoms, 75 k-points, 600-point k-mesh for the density of states): 4.1 min on 16 vCPUs (Intel Xeon).", "Together these used 2.7 vCPU-hours."]}}